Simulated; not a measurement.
{"film": "NiAl", "face": "NiAl(100)", "precursor": "Ni(iPr-amd)2", "co_reactants": ["Al(N(CH3)2)3", "H2"], "abbreviations": {"HiPr-amd": "N,N'-diisopropylacetamidine, C8H18N2", "iPr-amd": "N,N'-diisopropylacetamidinate, C8H17N2"}, "about": "A calculated cycle of thermal atomic layer deposition (ALD), in growth on one face of the film itself, so it says nothing of nucleation on another material. Its values are calculated, and use a measurement only where they say so. The precursor and the process may never have been tried, and volatility wasn't calculated. * marks an adsorbed species, (g) a gas and (s) a solid. Formulas show which atoms are joined, and no multiple bonds.", "caveat": "In rev-vdW-DF2's tests of this slab with Cl, CO and an adatom, a finer k-mesh than the energies' moved an energy of adsorption by up to 0.02 eV (1.4%), a wider cell (where the site was the same) by 0.007 eV (0.4%), and more held layers by 0.03 eV (1.9%), where the percentages are of those energies' mean size.", "series": ["Thermal ALD on NiAl(100) with Al(N(CH3)2)3 and then H2, in which the metal's precursor changes", "Thermal ALD on NiAl(100) from Ni(iPr-amd)2, in which the co-reactant changes", "Thermal ALD from Ni(iPr-amd)2 and Al(N(CH3)2)3 and then H2, in which the film or its face changes"], "conditions": "Ni(iPr-amd)2 at 10 Pa for 2 s, then Al(N(CH3)2)3 at 100 Pa for 10 s, then H2 at 100 Pa for 10 s, each followed by 5 s in vacuum. Single Al(N(CH3)2)3 units are in equilibrium with larger molecules, which are taken to land as such units with no barrier.", "method": {"slab": "The slab was cut from the crystal at rev-vdW-DF2's lattice (a = 2.881 Å), and is 8.6 Å thick, with its lowest 57% of atoms held and Al outermost. In rev-vdW-DF2 its surface energy is 26% above that of the lowest face that was tried, (110), at chemical potentials midway between those of the film's equilibria with its two neighbouring solids.", "dft": "Plane-wave PAW DFT in our DFT code. Each adsorbed fragment and each step was calculated alone on a slab about 11 to 14 Å wide. Learned potentials proposed poses and paths, and rev-vdW-DF2 gave the structures and the adsorbates' harmonic vibrations. r²SCAN+rVV10, optB88-vdW and RPBE are single points on those. optB88-vdW is close kin to rev-vdW-DF2, so their agreement shows little. RPBE has no dispersion, and can leave a molecule unbound on those structures, which acts as a false barrier to its landing, so its kinetics means little for bulky precursors.", "network": "The steps were listed by rule: the loss of each ligand, the scissions of small fragments, chosen transfers of H and of ligands, and the ways to volatile products. A step outside that list may be faster. A metal complex or silane that any of our cycles doses is taken only in the pose in which it lands, even where a step makes it on the face. Some have a form that is lower by 0.2 to about 2 eV, so such a step can be far too slow. A larger ligand breaks down only by the one or two routes that a rough search with the learned potential PET-MAD found easiest, and takes H in one order. That choice matters: for one Ru precursor, adding other cycles' carbon fragments cut the growth 7 to 600 times, and the precursor's own deposition thousands of times. The co-reactant by itself runs on all this cycle's steps, which depend on the precursor's ligands, so its own deposit, and whether growth counts as self-limited, can differ greatly between cycles on one face.", "rates": "Harmonic transition-state theory, on the adsorbates' own modes less a saddle's lowest, with those under 50 cm⁻¹ raised to that, and ideal gases with their full entropy. There's no tunnelling, and equivalent paths count once. Diffusion and a molecule's landing in its adsorbed state are assumed to have no barrier. An atom joins or leaves a solid, with no barrier, as a bare adatom. On a flat face a lone one usually lies well above the solid, so the last ligand may leave more easily at a real step or island. A metal atom can also do so with one of the face's O, as at a kink, and in a further run with one halogen. Either can give etching, which may or may not be real. Where DFT's layers of a compound film's own elements, or of Al or Zn, gather into islands, atoms also pass straight between those and the solids, which can speed etching as well as growth, though a step's values are a lone adatom's. Other atoms first have to leave theirs.", "simulation": "Our own mean-field rate equations, with 15 sites a nm² and nothing fitted to measurements, ran from the clean face for up to 100 cycles. Residues can go on building up for thousands, so even a growth that isn't marked as still changing may later fall, or stop. By-products never return, one with a metal, Si or B but no C or H leaves no faster than its vapour pressure in that functional allows (where it isn't also a reactant, and the calculated solids and 100 Pa of O2 can make it up; RPBE's is often many powers of ten above the others', and can give false etching), and the face keeps its structure. In a cycle, residues stay on top and block the face, and a solid that their chemical potentials favour is only noted. The precursor was also run by itself, on the steps that all its cycles on this face share, and once more with its metal's carbides, nitrides, oxides and phosphides free to grow and one atomic layer of the film within reach. Any carbon of its own can also become graphite, with no barrier, in a third such run, and in no other. In those three its own O, and its N except on a nitride, are crowded as its other fragments are. No other solid has a surface of its own, so the model can miss the growth of an oxide that ends a real window. The cycles ended sooner only where they repeated exactly, or were very slow to integrate. Any others are marked as still changing if their deposit varied by over 5% plus 0.005 atoms a nm² in the last 30, unless they swing. A swing's mean can depend on the time steps. The metal and each calculated compound of the film's two elements can grow, with no barrier to nucleation or to mixing, though a bare metal atom reaches a compound only through its pure solid, and one atomic layer of the earlier film can react in each cycle, or in the whole of a reactant's run by itself. Many windows rest on that depth. Bare foreign adatoms that are under 1e-20 a site name no solid, unless the face also holds islands of them, or bare carbon chains.", "crowding": "A fragment's binding weakens as in DFT's layers of it, or of one with the same two or more atoms other than H, and steeply beyond the densest, which a small cell can make too sharp for a large ligand. Any other, and NH3, is raised by the layer's spreading pressure times its van der Waals footprint, and if it's volatile by at most its binding. Any attraction in DFT's layers is left out, unless single atoms gather into islands. A gas with a calculated vapour pressure counts as volatile above 1e-4 Pa, a sharp switch that can itself start or stop the growth. Only this cycle's own layers lend their curves, so another cycle on this face may crowd the same fragment differently. A molecule that may lie on top of the layer takes almost no room, so one that evaporates slowly can pile up past a layer. A metal complex's saddle is raised as its reactants are, and any other by the mean of its two sides. There are no hydrogen bonds between unlike species, so NH3 and H2O are hindered too much. In 5678 of our rev-vdW-DF2 calculations of a fragment or a saddle in a layer of another, made after this rule was chosen, the mean rise was 0.52 eV, and 0.80 eV by this rule, whose mean error was 0.50 eV (77% of the rises' mean size). 40% of those layers were of O, CO, Cl or F, and 75% on pure metals. A full layer can jam, since a step's products need their whole size in it, which can give a false lack of growth. Growth can be very sensitive to those sizes: making one residue 7% smaller cut one cycle's a hundredfold, and giving fragments that differ only in H their own sizes, in place of one, moved some onsets by over 200 K, in several functionals alike. The model also assumes that H crowds only H, that bare metal atoms crowd only each other, that a co-reactant's own O, N, halogen, Si, B, Al or Zn species crowd only each other (but for O beside a halide or oxide precursor), and that all the rest crowd each other. In DFT's layers those groups do crowd each other. The assumption stands in for a real layer's defects and for reactions on top of it, so the groups' amounts can add up to more than a real face holds. One further run has a single group. Where a layer was calculated in two cells, and its lone fragment binds more strongly in the wider one than in the narrower, that gain is left out, as is any smaller repulsion."}, "checks_against_measurements": ["This model missed our pass mark against published processes (70% of each outcome right, and temperatures within 50 K, better than guessing their median and 75% in order). So did an earlier version, whose cases guided its changes. It ran at its own doses, on flat faces, and is fitted to no case, but wasn't built blind to any. Growth counted, self-limited or not, at any temperature that the paper tried, unless one foreign solid stayed favoured. The figures are rev-vdW-DF2's. Its new cases are too few for a pass. Of 6 processes that grew the metal, it grew it in 3, but all of those are just old cases with one more dose. In 6 that grew an oxide or a nitride, it grew no metal, but nothing else either. For 7 precursors, its temperatures of decomposition were a mean 219 K from the published ones (42% of the absolute temperature; +162 K with its sign), or 120 K (23%; +40 K) if their carbon can become graphite, against 85 K for guessing their median. Many of the published ones are only upper bounds, and one is disputed. On the old cases, which are no test of the changes, it grew the metal in 19 of the 24 that did (RPBE in 4, and rev-vdW-DF2 in 2 if every adsorbate crowds every other), and wrongly in 3 of the 11 that didn't. It was off by 78 K (16%; +58 K) in 18 lowest reported temperatures of growth, against 47 K for guessing, and by 267 K (50%; +255 K) in 8 of decomposition, or 126 K (24%; +37 K) with graphite, against 86 K. Temperatures outside 50 to 650 °C count as those ends, and without graphite 9 of the 15 precursors didn't decompose below 650 °C. Most of the processes that grew the metal burn the ligands of Ru, Rh or Ir, and none confirms the model's growth from a chloride, or of a silicide or an aluminide.", "The model also missed our pass mark on published processes for Co, Cu, Ni, Pt, W and four nitrides, with no silicide or aluminide among them. They were listed beforehand, but the model was then changed after runs on closely related cycles, and a few weren't calculated. In rev-vdW-DF2 it grew the metal in 13 of 15 that did (7 if every adsorbate crowds every other, and 4 in RPBE), though two of those were only a Cu precursor's own decomposition. The count stayed at 13 until more of nitrogen's steps were added, which made it 14, but that came after these results had been seen, so the gain is no test. It grew the metal in just 2 of 12 more that had been set aside as poorer tests. It grew a conducting nitride in 2 of 10 that did, and only from 450 °C. Of 28 that gave an oxide, another nitride or nothing, it wrongly grew the conductor in 11 (4 with that crowding), and nothing in 14. With O₂ or O₃ as the only co-reactant, all 12 processes of Co, Cu, Ni and W really gave oxides, but it gave the metal in 7. It was off by a mean 122 K (23% of the absolute temperature; +89 K with its sign) in 11 lowest reported temperatures of growth, most of all on the nitrides, against 79 K for guessing their median. In 11 temperatures of decomposition, many only bounds and none on Cu or Ni, it was off by 264 K (51%; +264 K), or 135 K (26%; +84 K) with graphite, against 66 K. Those figures count as 650 °C the 2 that didn't grow below that, and the 7 that didn't decompose (1 with graphite).", "Against the tabulated enthalpies of 26 whole reactions of 12 precursors (halides, carbonyls and RuO₄), for each molecule of precursor, the mean absolute error was 1.57 eV (47% of the mean size) in rev-vdW-DF2, 1.59 (47%) in r²SCAN+rVV10, 1.94 (57%) in optB88-vdW and 1.76 (52%) in RPBE. Every one was too far uphill in every method, so the methods' spread doesn't show this error. VASP repeated three of them in all but RPBE, and was a further 0.05 to 0.36 eV uphill (2% to 13% of the error). In rev-vdW-DF2, 93 differences between them of over 0.3 eV (5.1 on average) were 15% off, and 95% had the right sign. So rev-vdW-DF2 missed our pass mark (0.5 eV and 15%). For 3 that burn two precursors' ligands, the mean absolute error was 5.53 eV (8.9% of the mean size) in rev-vdW-DF2, 4.46 (7.1%) in r²SCAN+rVV10, 5.67 (9.1%) in optB88-vdW and 4.88 (7.8%) in RPBE. So rev-vdW-DF2 missed our pass mark (the same).", "Against 15 barriers of small molecules on Ru, Rh, Ir and NiAl, derived from measurements (three are those of functionals that match molecular beams, one of them RPBE), the mean absolute error was 0.41 eV (46% of the mean size) in rev-vdW-DF2, 0.50 (55%) in r²SCAN+rVV10, 0.35 (39%) in optB88-vdW and 0.16 (18%) in RPBE. On average rev-vdW-DF2 put the 7 from the gas 0.56 eV (77%) too low, the 5 splittings on the surface 0.29 eV (31%) too low and the 3 recombinations 0.28 eV (22%) too high. In rev-vdW-DF2, 29 differences between them of over 0.2 eV (0.87 on average) were 58% off, and 86% had the right sign. So rev-vdW-DF2 missed our pass mark (0.2 eV and 25%, with differences under 50% off and 85% right in sign). RPBE met it. Trends between faces are barely tested. No measured case had a halogen, a precursor or a large ligand, or was on Mo or a silicide.", "Against 9 binding energies of H, O and small molecules on Ru, Rh and Ir, derived from measurements, the mean absolute error was 0.33 eV (29% of the mean size) in rev-vdW-DF2, 0.49 (43%) in r²SCAN+rVV10, 0.33 (29%) in optB88-vdW and 0.29 (25%) in RPBE. In rev-vdW-DF2, all of them were too strong. RPBE's error is mostly that of NH₃ and two alkanes, which it binds too weakly or not at all. In rev-vdW-DF2, 7 differences between them of over 0.2 eV (0.61 on average) were 25% off, and 100% had the right sign. So rev-vdW-DF2 missed our pass mark (0.2 eV and 25%, with differences under 50% off and 85% right in sign). Trends between faces are barely tested. No measured case had a halogen, a precursor or a large ligand, or was on Mo or a compound."], "this_network": {"fragments": 93, "steps": {"with a saddle": 127, "with no saddle on their lowest proposed path": 1, "with an estimated top": 4}, "layers": 15}, "how_steps_are_given": "Each functional's list is the reaction energy and the barrier (electronic, in eV), and log10 of the rate constant per second at 200, 300 and 400 °C. All are for the bare face, and count from reactants that lie apart, so crowding changes them. A rate is the constant times each reactant's coverage, and a landing's is for one site at its dose's pressure. The bonds and the prefactor are rev-vdW-DF2's, and the prefactor goes with the electronic barrier at 300 °C. The lists of fastest steps rank only scissions, chosen transfers and desorption, and not additions or most other reverse steps, which may be faster.", "cycle": {"simulation": "rev-vdW-DF2's at 400 °C", "outcome": "the cycles deposit an excess of the co-reactant's metal, with solid C favoured; the co-reactant by itself, from the clean face, goes on depositing its own metal", "route": "A closed route for one unit of film, which doesn't run at any useful rate. It's pieced together from the commonest steps in any of that simulation's cycles, with a preference for taking up a co-reactant and for ordinary by-products. On balance this route takes up no H2.", "net": {"reaction": "Ni(iPr-amd)2(g) + 1/2 [Al(N(CH3)2)3]2(g) → NiAl(s) + 2 CH3CH(CH3)NC(CH3)NC(CH3)CH3(g) + 3/2 HN(CH3)2(g) + 3/2 CH3NCH2(g) + H2(g)", "electronic energy, and free energy at 200, 300 and 400 °C with each gas at 1 bar, in eV": {"rev-vdW-DF2": [2.95, -1.29, -2.07, -2.84], "r²SCAN+rVV10": [3.45, -0.79, -1.56, -2.34], "optB88-vdW": [3.35, -0.89, -1.67, -2.44], "RPBE": [1.05, -3.19, -3.97, -4.74]}, "agreement": "The functionals agree on the sign at 300 °C, where they differ by up to 2.41 eV, or 104% of its mean size.", "by_other_methods": {"about": "Enthalpy at 298 K, partly from measurement. The gases and the solid's free atoms are in each method, in Gaussians, with rev-vdW-DF2's vibrations. The atoms condense by their elements' measured enthalpies of sublimation (CRC Handbook, 2000), and a compound forms from its elements in rev-vdW-DF2. It has no spin–orbit coupling, whose lowering of a heavy atom would put deposition further downhill. No rate or simulation uses it. Against the tabulated enthalpies of 12 reductions of gaseous halides and oxides by H₂, the mean absolute error was 0.46 eV (20% of the mean size) in ωB97M-V, 0.55 (23%) in ωB97M(2) and 0.35 (15%) in CCSD(T). So ωB97M-V missed our pass mark (0.5 eV and 15%). On the 26 reactions by which the slabs' methods were checked, the mean absolute error was 0.72 eV (21% of the mean size) in ωB97M-V, 0.85 (25%) in ωB97M(2) and 0.32 (9.4%) in CCSD(T). On the 3 that burn ligands, the mean absolute error was 1.68 eV (2.7% of the mean size) in ωB97M-V, 1.68 (2.7%) in ωB97M(2) and 0.32 (2.1%) in CCSD(T) (on the 1 that gave a value). No scored case had Rh or Ir. The double hybrid ωB97M(2) can break down on Ni and Co complexes: it gives 4.0 eV for Ni(CO)4 → Ni + 4 CO, over twice CCSD(T)'s 1.9. No scored case had Co.", "enthalpy_at_25_°C_eV": {"ωB97M-V": 2.97, "ωB97M(2)": 3.22}}}, "doses": [{"dose": "Ni(iPr-amd)2", "sum": "Ni(iPr-amd)2(g) + Al* → NiAl(s) + 2 CH3CH(CH3)NC(CH3)NC(CH3)CH3(g) + H2(g)", "steps": [{"step": "Ni(iPr-amd)2(g) → Ni(iPr-amd)2*", "rev-vdW-DF2": [-1.11, 0.0, 3.6, 3.6, 3.6], "r²SCAN+rVV10": [-1.09, 0.0, 3.6, 3.6, 3.6], "optB88-vdW": [-1.41, 0.0, 3.6, 3.6, 3.6], "RPBE": [0.8, 0.8, -11.6, -10.0, -8.9]}, {"step": "Ni(iPr-amd)2* → Ni(CH3CH(CH3)NC(CH3)NC(CH3)CH3)(iPr-amd)* + H*", "rev-vdW-DF2": [-4.72, 0.0, 13.0, 13.1, 13.1], "r²SCAN+rVV10": [-4.91, 0.0, 13.0, 13.1, 13.1], "optB88-vdW": [-4.68, 0.0, 13.0, 13.1, 13.1], "RPBE": [-2.97, 0.0, 13.0, 13.1, 12.6], "bonds_at_the_saddle": "C–H 1.41 Å", "log10_prefactor": 13.1}, {"step": "Ni(CH3CH(CH3)NC(CH3)NC(CH3)CH3)(iPr-amd)* → Ni(iPr-amd)* + CH3CH(CH3)NC(CH3)NC(CH3)CH3*", "note": "Its top isn't a converged saddle, but is held where a learned potential's was.", "rev-vdW-DF2": [-1.29, 0.62, 6.0, 7.2, 8.0], "r²SCAN+rVV10": [-1.38, 0.71, 5.1, 6.4, 7.4], "optB88-vdW": [-1.28, 0.62, 6.0, 7.2, 8.1], "RPBE": [-1.68, 0.54, 6.9, 8.0, 8.7], "log10_prefactor": 12.7}, {"step": "Ni(iPr-amd)* → Ni(CH3CH(CH3)NC(CH3)NC(CH3)CH3)* + H*", "rev-vdW-DF2": [-0.19, 0.65, 7.3, 8.3, 9.0], "r²SCAN+rVV10": [-0.15, 0.6, 7.9, 8.8, 9.4], "optB88-vdW": [-0.22, 0.74, 6.3, 7.5, 8.4], "RPBE": [-0.58, 0.7, 6.8, 7.9, 8.7], "bonds_at_the_saddle": "C–H 1.57 Å", "log10_prefactor": 14.0}, {"step": "Ni(CH3CH(CH3)NC(CH3)NC(CH3)CH3)* → Ni* + CH3CH(CH3)NC(CH3)NC(CH3)CH3*", "rev-vdW-DF2": [-0.26, 1.05, 1.2, 3.2, 4.5], "r²SCAN+rVV10": [-0.11, 1.27, -1.1, 1.2, 2.9], "optB88-vdW": [-0.32, 0.98, 2.0, 3.8, 5.1], "RPBE": [-0.24, 1.19, -0.2, 2.0, 3.5], "bonds_at_the_saddle": "Ni–N 3.52 Å", "log10_prefactor": 12.4}, {"step": "CH3CH(CH3)NC(CH3)NC(CH3)CH3* → CH3CH(CH3)NC(CH3)NC(CH3)CH3(g)", "times": "2", "rev-vdW-DF2": [3.55, 3.55, -16.9, -10.5, -5.9], "r²SCAN+rVV10": [3.79, 3.79, -19.4, -12.5, -7.7], "optB88-vdW": [3.7, 3.7, -18.5, -11.8, -7.1], "RPBE": [1.77, 1.77, 2.0, 5.2, 7.4], "log10_prefactor": 20.8}, {"step": "2 H* → H2*", "rev-vdW-DF2": [1.0, 1.2, 0.7, 2.9, 4.5], "r²SCAN+rVV10": [1.13, 1.35, -0.9, 1.6, 3.4], "optB88-vdW": [1.07, 1.28, -0.2, 2.2, 3.9], "RPBE": [0.84, 1.16, 1.1, 3.3, 4.8], "bonds_at_the_saddle": "H–H 0.83 Å", "log10_prefactor": 13.5}, {"step": "H2* → H2(g)", "rev-vdW-DF2": [0.04, 0.04, 11.3, 11.2, 11.1], "r²SCAN+rVV10": [0.03, 0.03, 11.4, 11.3, 11.2], "optB88-vdW": [0.05, 0.05, 11.2, 11.1, 11.0], "RPBE": [0.0, 0.0, 11.7, 11.5, 11.4], "log10_prefactor": 11.5}, {"step": "Ni* → Ni(s)", "reaction_energy_eV": {"rev-vdW-DF2": 0.21, "r²SCAN+rVV10": -0.05, "optB88-vdW": 0.28, "RPBE": 0.38}}, {"step": "Ni(s) + Al* → NiAl(s)", "reaction_energy_eV": {"rev-vdW-DF2": -0.79, "r²SCAN+rVV10": -0.84, "optB88-vdW": -0.71, "RPBE": -0.78}}]}, {"dose": "Al(N(CH3)2)3", "sum": "1/2 [Al(N(CH3)2)3]2(g) → Al* + 3/2 HN(CH3)2(g) + 3/2 CH3NCH2(g)", "steps": [{"step": "[Al(N(CH3)2)3]2(g) → 2 Al(N(CH3)2)3*", "times": "1/2", "rev-vdW-DF2": [-4.9, 0.0, 4.7, 4.6, 4.3], "r²SCAN+rVV10": [-5.15, 0.0, 4.7, 4.6, 4.5], "optB88-vdW": [-5.0, 0.0, 4.7, 4.6, 4.5], "RPBE": [-2.59, 0.0, -0.3, -1.7, -2.7]}, {"step": "Al(N(CH3)2)3* → Al(N(CH3)2)2* + N(CH3)2*", "rev-vdW-DF2": [-0.37, 0.66, 6.6, 7.8, 8.6], "r²SCAN+rVV10": [-0.41, 0.74, 5.7, 7.1, 8.0], "optB88-vdW": [-0.26, 0.66, 6.6, 7.8, 8.6], "RPBE": [-0.29, 0.54, 7.8, 8.8, 9.5], "bonds_at_the_saddle": "Al–N 3.28 Å", "log10_prefactor": 13.6}, {"step": "Al(N(CH3)2)2* → Al(N(CH3)2)* + N(CH3)2*", "rev-vdW-DF2": [-0.15, 0.84, 5.0, 6.5, 7.5], "r²SCAN+rVV10": [-0.14, 0.98, 3.5, 5.2, 6.5], "optB88-vdW": [-0.14, 0.84, 5.0, 6.5, 7.5], "RPBE": [-0.14, 0.95, 3.8, 5.5, 6.7], "bonds_at_the_saddle": "Al–N 2.85 Å", "log10_prefactor": 13.9}, {"step": "N(CH3)2* → CH3NCH2* + H*", "times": "3/2", "rev-vdW-DF2": [-0.5, 0.85, 5.6, 7.0, 7.9], "r²SCAN+rVV10": [-0.53, 0.9, 5.0, 6.5, 7.5], "optB88-vdW": [-0.57, 0.83, 5.8, 7.1, 8.1], "RPBE": [-0.38, 0.82, 5.9, 7.2, 8.1], "bonds_at_the_saddle": "C–H 1.85 Å", "log10_prefactor": 14.4}, {"step": "CH3NCH2* → CH3NCH2(g)", "times": "3/2", "rev-vdW-DF2": [2.7, 2.7, -10.0, -5.2, -1.8], "r²SCAN+rVV10": [2.91, 2.91, -12.3, -7.0, -3.4], "optB88-vdW": [2.77, 2.77, -10.8, -5.8, -2.3], "RPBE": [1.84, 1.84, -0.9, 2.4, 4.7], "log10_prefactor": 18.6}, {"step": "Al(N(CH3)2)* + H* → Al* + HN(CH3)2*", "times": "3/2", "note": "Its top is the highest of several saddles.", "rev-vdW-DF2": [0.19, 1.42, -0.7, 1.9, 3.7], "r²SCAN+rVV10": [0.19, 1.51, -1.6, 1.2, 3.1], "optB88-vdW": [0.25, 1.5, -1.5, 1.2, 3.2], "RPBE": [-0.02, 1.03, 3.5, 5.3, 6.7], "bonds_at_the_saddle": "Al–N 1.91 Å, N–H 1.51 Å", "log10_prefactor": 14.4}, {"step": "HN(CH3)2* → HN(CH3)2(g)", "times": "3/2", "rev-vdW-DF2": [1.41, 1.41, 3.0, 5.4, 7.1], "r²SCAN+rVV10": [1.52, 1.52, 1.9, 4.5, 6.3], "optB88-vdW": [1.45, 1.45, 2.7, 5.1, 6.8], "RPBE": [0.72, 0.72, 10.4, 11.5, 12.3], "log10_prefactor": 17.8}, {"step": "Al* + N(CH3)2* → Al(N(CH3)2)*", "times": "1/2", "rev-vdW-DF2": [0.43, 1.22, 0.6, 2.9, 4.4], "r²SCAN+rVV10": [0.45, 1.4, -1.2, 1.4, 3.1], "optB88-vdW": [0.45, 1.23, 0.6, 2.9, 4.4], "RPBE": [0.48, 1.24, 0.5, 2.7, 4.3], "bonds_at_the_saddle": "Al–N 2.94 Å", "log10_prefactor": 13.6}]}]}, "competing_reactions": {"fastest_steps_of_each_reactant_and_ligand": {"Ni(iPr-amd)2*": [{"step": "Ni(iPr-amd)2* → Ni(CH3CH(CH3)NC(CH3)NC(CH3)CH3)(iPr-amd)* + H*", "values": "as above"}, {"step": "Ni(iPr-amd)2* + H* → Ni(iPr-amd)* + HiPr-amd*", "note": "Its top isn't a converged saddle, but is held where a learned potential's was.", "rev-vdW-DF2": [-5.38, 0.0, 13.0, 13.1, 13.1], "r²SCAN+rVV10": [-5.71, 0.0, 13.0, 13.1, 13.1], "optB88-vdW": [-5.19, 0.0, 13.0, 13.0, 12.6], "RPBE": [-3.87, 1.19, -1.0, 1.0, 2.4], "log10_prefactor": 13.1}, {"step": "Ni(iPr-amd)2* → Ni(iPr-amd)2(g)", "rev-vdW-DF2": [1.11, 1.11, 7.9, 9.9, 11.3], "r²SCAN+rVV10": [1.09, 1.09, 8.2, 10.1, 11.4], "optB88-vdW": [1.41, 1.41, 4.7, 7.2, 9.0], "RPBE": [-0.8, 0.0, 13.0, 13.1, 13.1], "log10_prefactor": 19.6}], "Al(N(CH3)2)3*": [{"step": "Al(N(CH3)2)3* → Al(N(CH3)2)2* + N(CH3)2*", "values": "as above"}, {"step": "Al(N(CH3)2)3* → Al(N(CH3)2)3(g)", "rev-vdW-DF2": [3.4, 3.4, -16.4, -10.2, -5.9], "r²SCAN+rVV10": [3.63, 3.63, -18.8, -12.2, -7.6], "optB88-vdW": [3.52, 3.52, -17.6, -11.2, -6.8], "RPBE": [1.72, 1.72, 1.5, 4.6, 6.7], "log10_prefactor": 19.7}], "H2*": [{"step": "H2* → H2(g)", "values": "as above"}, {"step": "H2* → 2 H*", "rev-vdW-DF2": [-1.0, 0.2, 8.2, 8.5, 8.6], "r²SCAN+rVV10": [-1.13, 0.22, 7.9, 8.3, 8.5], "optB88-vdW": [-1.07, 0.22, 8.0, 8.3, 8.5], "RPBE": [-0.84, 0.32, 6.9, 7.4, 7.7], "bonds_at_the_saddle": "H–H 0.83 Å", "log10_prefactor": 10.2}], "iPr-amd*": [{"step": "iPr-amd* → CH3CH(CH3)NCCH3* + CH3CH(CH3)N*", "rev-vdW-DF2": [-0.56, 0.2, 11.0, 11.3, 11.4], "r²SCAN+rVV10": [-0.46, 0.21, 10.9, 11.1, 11.3], "optB88-vdW": [-0.68, 0.13, 11.8, 11.9, 11.9], "RPBE": [-0.54, 0.48, 8.1, 8.8, 9.3], "bonds_at_the_saddle": "C–N 1.92 Å", "log10_prefactor": 13.0}, {"step": "iPr-amd* → CH3CH(CH3)NC(CH3)NC(CH3)CH3* + H*", "rev-vdW-DF2": [-0.14, 0.63, 6.8, 7.6, 8.2], "r²SCAN+rVV10": [-0.12, 0.64, 6.7, 7.6, 8.2], "optB88-vdW": [-0.2, 0.63, 6.8, 7.7, 8.2], "RPBE": [0.02, 1.07, 2.1, 3.8, 4.9], "bonds_at_the_saddle": "C–H 1.61 Å", "log10_prefactor": 13.2}], "N(CH3)2*": [{"step": "N(CH3)2* → CH3NCH2* + H*", "values": "as above"}]}, "the_precursor_alone": {"about": "One dose and purge of the precursor on the clean face at 400 °C, in rev-vdW-DF2's simulation.", "gases_given_off_less_taken_up_per_nm2": {"H2(g)": 5.5, "Ni(iPr-amd)2(g)": -0.6, "CH3CH(CH3)NC(CH3)NC(CH3)CH3(g)": 0.035}, "left_on_each_nm2": {"CH2C(CH2)N*": 2.1, "C2*": 1.1, "Ni*": 0.97, "Al*": 0.31, "N*": 0.26, "CHCHCH*": 0.24}, "one_of_its_routes": "Ni(iPr-amd)2(g) → Ni* + 4 CH2C(CH2)N* + 9 H2(g) + 2 C2*", "steps": [{"step": "Ni(iPr-amd)2(g) → Ni(iPr-amd)2*", "values": "as above"}, {"step": "Ni(iPr-amd)2* → Ni(CH3CH(CH3)NC(CH3)NC(CH3)CH3)(iPr-amd)* + H*", "values": "as above"}, {"step": "Ni(CH3CH(CH3)NC(CH3)NC(CH3)CH3)(iPr-amd)* → Ni(iPr-amd)* + CH3CH(CH3)NC(CH3)NC(CH3)CH3*", "values": "as above"}, {"step": "Ni(iPr-amd)* → Ni* + iPr-amd*", "note": "Its lowest proposed path had no saddle. Any further barrier is the height of a pose on that path over the lowest one.", "rev-vdW-DF2": [-0.3, 0.74, 5.9, 7.3, 8.4], "r²SCAN+rVV10": [-0.14, 0.85, 4.8, 6.4, 7.6], "optB88-vdW": [-0.35, 0.72, 6.1, 7.5, 8.5], "RPBE": [-0.85, 0.72, 6.2, 7.6, 8.5], "log10_prefactor": 13.9}, {"step": "iPr-amd* → CH3CH(CH3)NCCH3* + CH3CH(CH3)N*", "times": "2", "values": "as above"}, {"step": "CH3CH(CH3)NCCH3* → CH3C(CH3)NCCH3* + H*", "times": "2", "rev-vdW-DF2": [0.33, 0.88, 4.5, 5.9, 6.9], "r²SCAN+rVV10": [0.41, 0.91, 4.1, 5.6, 6.7], "optB88-vdW": [0.31, 0.91, 4.2, 5.7, 6.7], "RPBE": [0.48, 0.97, 3.6, 5.1, 6.3], "bonds_at_the_saddle": "C–H 1.59 Å", "log10_prefactor": 13.7}, {"step": "CH3C(CH3)NCCH3* → CH3C(CH3)N* + CH3C*", "times": "2", "rev-vdW-DF2": [-0.93, 0.77, 6.6, 8.0, 9.0], "r²SCAN+rVV10": [-1.08, 0.55, 9.0, 10.0, 10.7], "optB88-vdW": [-0.99, 0.72, 7.1, 8.4, 9.4], "RPBE": [-1.37, 0.62, 8.2, 9.3, 10.1], "bonds_at_the_saddle": "C–N 1.84 Å", "log10_prefactor": 14.8}, {"step": "CH3CH(CH3)N* → CH3C(CH3)N* + H*", "times": "2", "rev-vdW-DF2": [-0.41, 0.17, 12.0, 12.1, 12.2], "r²SCAN+rVV10": [-0.47, 0.13, 12.5, 12.5, 12.5], "optB88-vdW": [-0.42, 0.2, 11.7, 11.9, 12.0], "RPBE": [-0.45, 0.31, 10.5, 10.9, 11.2], "bonds_at_the_saddle": "C–H 1.54 Å", "log10_prefactor": 13.6}, {"step": "CH3C(CH3)N* → CH3C(CH2)N* + H*", "times": "4", "rev-vdW-DF2": [-0.44, 0.91, 3.7, 5.1, 6.1], "r²SCAN+rVV10": [-0.51, 1.0, 2.8, 4.3, 5.4], "optB88-vdW": [-0.49, 0.89, 3.9, 5.2, 6.2], "RPBE": [-0.14, 1.12, 1.5, 3.2, 4.5], "bonds_at_the_saddle": "C–H 1.70 Å", "log10_prefactor": 13.1}, {"step": "CH3C(CH2)N* → CH2C(CH2)N* + H*", "times": "4", "rev-vdW-DF2": [-0.96, 0.88, 4.8, 6.1, 7.1], "r²SCAN+rVV10": [-1.03, 1.01, 3.4, 5.0, 6.1], "optB88-vdW": [-1.01, 0.84, 5.1, 6.4, 7.4], "RPBE": [-0.79, 0.97, 3.8, 5.3, 6.4], "bonds_at_the_saddle": "C–H 1.81 Å", "log10_prefactor": 13.9}, {"step": "CH3C* → CH2C* + H*", "times": "2", "rev-vdW-DF2": [0.03, 1.3, -0.2, 2.0, 3.5], "r²SCAN+rVV10": [-0.07, 1.39, -1.1, 1.3, 2.9], "optB88-vdW": [0.02, 1.29, 0.0, 2.1, 3.6], "RPBE": [0.3, 1.48, -2.1, 0.4, 2.2], "bonds_at_the_saddle": "C–H 1.51 Å", "log10_prefactor": 13.4}, {"step": "CH2C* → CHC* + H*", "times": "2", "rev-vdW-DF2": [-0.05, 0.9, 4.8, 6.2, 7.3], "r²SCAN+rVV10": [0.01, 0.95, 4.3, 5.8, 6.9], "optB88-vdW": [-0.11, 0.88, 5.0, 6.4, 7.4], "RPBE": [0.05, 1.01, 3.6, 5.3, 6.4], "bonds_at_the_saddle": "C–H 1.84 Å", "log10_prefactor": 14.1}, {"step": "CHC* → C2* + H*", "times": "2", "rev-vdW-DF2": [0.21, 1.21, 1.5, 3.5, 5.0], "r²SCAN+rVV10": [0.24, 1.19, 1.7, 3.8, 5.2], "optB88-vdW": [0.12, 1.17, 1.9, 3.9, 5.3], "RPBE": [0.28, 1.26, 0.9, 3.1, 4.6], "bonds_at_the_saddle": "C–H 1.85 Å", "log10_prefactor": 14.2}, {"step": "CH3CH(CH3)NC(CH3)NC(CH3)CH3* + H* → iPr-amd*", "rev-vdW-DF2": [0.14, 0.77, 3.9, 5.3, 6.3], "r²SCAN+rVV10": [0.12, 0.76, 4.1, 5.4, 6.4], "optB88-vdW": [0.2, 0.83, 3.3, 4.8, 5.8], "RPBE": [-0.02, 1.05, 1.0, 2.9, 4.2], "bonds_at_the_saddle": "C–H 1.61 Å", "log10_prefactor": 12.1}, {"step": "2 H* → H2*", "times": "9", "values": "as above"}, {"step": "H2* → H2(g)", "times": "9", "values": "as above"}]}, "by_thermodynamics": {"about": "Each reactant's most favourable overall reaction by itself or with the film, whatever its rate, among the calculated solids and this network's gases, by rev-vdW-DF2's free energy at 300 °C.", "Ni(iPr-amd)2": {"reaction": "23/2 NiAl(s) + Ni(iPr-amd)2(g) → 5/2 Ni5Al3(s) + 4 AlN(s) + 15/2 C(s) + 17/2 CH4(g)", "electronic energy, and free energy at 200, 300 and 400 °C with each gas at 1 bar, in eV": {"rev-vdW-DF2": [-12.91, -17.78, -18.63, -19.46], "r²SCAN+rVV10": [-13.22, -18.09, -18.94, -19.77], "optB88-vdW": [-13.97, -18.84, -19.69, -20.52], "RPBE": [-11.65, -16.52, -17.37, -18.2]}, "agreement": "The functionals agree on the sign at 300 °C, where they differ by up to 2.32 eV, or 12% of its mean size."}, "Al(N(CH3)2)3": {"reaction": "10 NiAl(s) + [Al(N(CH3)2)3]2(g) → 2 Ni5Al3(s) + 6 AlN(s) + 3 C(s) + 9 CH4(g)", "electronic energy, and free energy at 200, 300 and 400 °C with each gas at 1 bar, in eV": {"rev-vdW-DF2": [-14.63, -19.82, -20.74, -21.63], "r²SCAN+rVV10": [-15.45, -20.65, -21.56, -22.46], "optB88-vdW": [-15.64, -20.83, -21.74, -22.64], "RPBE": [-13.9, -19.09, -20.0, -20.9]}, "agreement": "The functionals agree on the sign at 300 °C, where they differ by up to 1.74 eV, or 8% of its mean size."}, "H2": "none"}, "decomposition_in_the_gas": {"method": "Single points in Gaussian bases in our DFT code, on PBE0-D3(BJ) structures, for the single steps that a search with the learned potential OrbMol-v2 found likeliest. Saddles have transition-state theory's rates, and bonds that break without one a ceiling, from rejoining at every collision. The rates are for 10 Pa of the vapour in 100 Pa of N2, and are forward ones alone, so less is lost where the products rejoin. Surfaces, chains and routes of several steps aren't counted, and can be far faster. Against 5 measured rates of silanes' and aluminium alkyls' eliminations at high pressure, the rates were off by a mean factor of 18.1 in ωB97M-V, 19.8 in PBE0-D3(BJ) and 86.0 in r²SCAN-D4. As free-energy barriers, in ωB97M-V, 8 differences between them of over 0.2 eV (0.68 on average) were 29% off, and 100% had the right sign. So ωB97M-V missed our pass mark (tenfold, with differences under 50% off and 85% right in sign). No transition metal's rate was checked, nor the slowing at low pressure. These rates aren't in the simulation.", "Ni(iPr-amd)2": {"no_result": "It isn't given here."}, "Al(N(CH3)2)3": {"fastest_at_400_°C": "Al(N(CH3)2)3 → AlH(N(CH3)2)2 + CH3NCH2", "doubts": ["These are the rates of the route through single Al(N(CH3)2)3 alone, and neither the vapour's rate nor a ceiling on it: at 300 °C it's mostly oligomers, which may decompose far faster by themselves.", "Some of these results are doubtful; see the notes after them."], "log10 of the calculated channels' forward rate per second at 200, 300 and 400 °C": {"ωB97M-V": [-10.5, -5.0, -1.2], "PBE0-D3(BJ)": [-9.6, -4.3, -0.5], "r²SCAN-D4": [-8.3, -3.2, 0.4], "ωB97M(2)": [-10.5, -5.0, -1.2], "CCSD(T)": [-10.8, -5.3, -1.4]}, "notes_on_the_results": {"doubts": ["The splitting of Al2(N(CH3)2)6 isn't counted as decomposition. In ωB97M-V, under 0.1% of the formula units in 10 Pa are single Al(N(CH3)2)3 at 100 °C, and 16.8% at 400 °C. The total lacks their reactions with each other, and the oligomers' own channels."]}}, "H2": {"fastest_at_400_°C": "H2 → 2 H", "log10 of a ceiling on the calculated channels' forward rate per second at 200, 300 and 400 °C": {"ωB97M-V": [-39.8, -31.6, -25.8], "PBE0-D3(BJ)": [-38.0, -30.1, -24.5], "r²SCAN-D4": [-39.4, -31.3, -25.6], "ωB97M(2)": [-39.8, -31.6, -25.8], "CCSD(T)": [-40.2, -31.9, -26.1]}}}}, "simulated_growth": {"about": "Simulated every 25 °C. Growth is the metal's atoms a nm² in the last cycle, and counts from 0.15. It's unlimited, as in chemical vapour deposition, if it's over 30 or if a dose of the precursor by itself still deposits over a quarter as much after 200 to 1,900 s of it, on the shared steps, which lack any traps or routes that this cycle's add. That deposit may then still be changing, by tenfold or more. What one reactant deposits otherwise is named at about that share, and etching is a net loss of the metal. Such rates assume an endless supply of gas. Self-limited growth needn't be saturated, since the cycle may clear the residues that stop a reactant by itself. A window is where growth is self-limited, the metal's share of the deposit is within 9 at.% of the film's, the precursor doesn't go on depositing with its residues, and no foreign solid is named. One is named only if it's favoured at the end of every dose (in unlimited growth, of the precursor's), among the elements and the incomplete set of compounds, nearly all binary, that were calculated. The face also has to hold over one atom a nm² of each of its foreign elements, even if only in whole ligands, so a solid may be favoured within a window too. Of several, the one that gains most for each of its atoms is named, though another may be more stable. All four functionals put every checked deposition from a halide, a carbonyl or RuO4 too far uphill, by about half of its enthalpy's mean size, so a lack of growth, or etching, may be false even where they agree.", "doubt": "The precursor's carbon has no sink in the model's main runs, so any that stays shuts the face, and limits the growth by assumption. A lack of deposition by the precursor alone, or a window's upper end, is therefore no sign that it's stable. In the other limit, if its carbon can also become graphite with no barrier, which may be too easy, the precursor alone still stops up to 650 °C in rev-vdW-DF2. Other residues, or fragments that don't reach bare C, can still shut the face, so that is no sign of stability either.", "rev-vdW-DF2": {"outcomes": {"50 °C": "no growth of NiAl, with solid AlN favoured", "75 to 150 °C": "no growth of NiAl, with solid C favoured", "175 to 200 °C": "no growth of NiAl, with solid C favoured; the co-reactant by itself, from the clean face, goes on depositing its own metal", "225 to 275 °C": "the cycles deposit an excess of the co-reactant's metal, with solid C favoured", "300 °C": "the cycles deposit an excess of the co-reactant's metal, with solid AlN favoured", "325 to 375 °C": "the cycles deposit an excess of the co-reactant's metal, with solid AlN favoured; the co-reactant by itself, from the clean face, goes on depositing its own metal", "400 to 450 °C": "the cycles deposit an excess of the co-reactant's metal, with solid C favoured; the co-reactant by itself, from the clean face, goes on depositing its own metal", "475 to 650 °C": "the cycles deposit an excess of the co-reactant's metal, with solid AlN favoured; the co-reactant by itself, from the clean face, goes on depositing its own metal"}, "°C": [100, 150, 200, 250, 300, 350, 400], "Ni in a cycle": [0, 0, 0.012, 0.015, 0.018, 0.02, 0.023], "Al in a cycle": [0, 0.043, 0.81, 1.7, 8.3, 16, 37], "Ni from the precursor alone, with no sink for its carbon": [0, 0, 0, 0, 0, 0, 0], "Ni from the precursor alone, if its residues can form solids, and its carbon graphite, with no barrier": [0, 0, 0, 0, 0, 0, 0], "atoms from Al(N(CH3)2)3 alone, in one dose after a long exposure of the clean face": [0, 0.018, 0.99, -0.0054, 0, 2.6, 22], "still_changing_in_the_last_cycle": "125 to 225 and 350 to 450 °C", "C left in broken ligands by its first dose": [14, 12, 12, 11, 9.6, 9.5, 9.4], "at_200_°C_where_the_cycles_give_no_growth": {"left_on_each_nm2": {"Al*": 12, "AlH*": 4.2, "CH2C(CH2)N*": 3.0, "Al(N(CH3)2)*": 1.0}, "most_limiting_step": "None was confirmed. Making Ni(iPr-amd)2(g) → Ni(iPr-amd)2* ten times faster both ways raises the growth a few cycles later from 0.012 to 0.022, the most of 22 tried that pile up no residue, but that gain fades. Over the last 20 of 200 more cycles the mean growth is 0.016 with that haste, and 0.012 without. No other step was followed so long."}}, "r²SCAN+rVV10": {"outcomes": {"50 to 225 °C": "no growth of NiAl, with solid C favoured", "250 °C": "the cycles deposit an excess of the co-reactant's metal, with solid C favoured", "275 °C": "the cycles deposit an excess of the co-reactant's metal, with solid C favoured; the co-reactant by itself, from the clean face, goes on depositing its own metal", "300 to 650 °C": "the cycles deposit an excess of the co-reactant's metal, with solid AlN favoured; the co-reactant by itself, from the clean face, goes on depositing its own metal"}, "°C": [100, 150, 200, 250, 300, 350, 400], "Ni in a cycle": [0, 0, 0, 0, 0.017, 0.019, 0.022], "Al in a cycle": [0, 0.028, 0.18, 1.1, 5.1, 36, 38], "Ni from the precursor alone, with no sink for its carbon": [0, 0, 0, 0, 0, 0, 0], "Ni from the precursor alone, if its residues can form solids, and its carbon graphite, with no barrier": [0, 0, 0, 0, 0, 0, 0], "atoms from Al(N(CH3)2)3 alone, in one dose after a long exposure of the clean face": [0, 0.017, 0.14, 0.13, 1.1, 5.4, 8.8], "still_changing_in_the_last_cycle": "175 to 225, 300, 375 to 400 and 500 °C", "C left in broken ligands by its first dose": [14, 13, 12, 11, 10, 9.8, 9.6], "at_225_°C_where_the_cycles_give_no_growth": {"left_on_each_nm2": {"Al*": 9.5, "CH2C(CH2)N*": 3.0, "Al(N(CH3)2)*": 1.9, "CH2*": 1.9}, "most_limiting_step": "Ni(iPr-amd)2* + H* → Ni(iPr-amd)* + HiPr-amd*, in the dose and purge of Ni(iPr-amd)2. Its barrier on the bare face is 0.00 eV. Made ten times faster both ways, it raises the growth a few cycles later from 0.0017 to 0.011, the most of 28 tried that pile up no residue. Over the last 20 of 200 more cycles the mean growth is 0.011 with that haste, and 0.0017 without."}}, "optB88-vdW": {"outcomes": {"50 °C": "no growth of NiAl, with solid C favoured", "75 °C": "no growth of NiAl, with solid AlN favoured", "100 to 300 °C": "no growth of NiAl, with solid C favoured", "325 to 450 °C": "no growth of NiAl, with solid AlN favoured", "475 to 650 °C": "the cycles deposit an excess of the co-reactant's metal, with solid AlN favoured; the co-reactant by itself, from the clean face, goes on depositing its own metal"}, "°C": [100, 150, 200, 250, 300, 350, 400], "Ni in a cycle": [0, 0, 0, 0, 0.017, 0.02, 0.024], "Al in a cycle": [0, 0.0062, 0.019, 0.011, 0.089, 0.056, 0.12], "Ni from the precursor alone, with no sink for its carbon": [0, 0, 0, 0, 0, 0, 0], "Ni from the precursor alone, if its residues can form solids, and its carbon graphite, with no barrier": [0, 0, 0, 0, 0, 0, 0], "still_changing_in_the_last_cycle": "150, 200, 250 and 400 to 425 °C", "C left in broken ligands by its first dose": [14, 13, 12, 12, 10, 9.7, 9.5], "at_400_°C_where_the_cycles_give_no_growth": {"left_on_each_nm2": {"Al*": 9.7, "CH2C(CH2)N*": 2.9, "C*": 2.2, "AlH*": 2.1}, "most_limiting_step": "Ni(iPr-amd)2* → Ni(CH3CH(CH3)NC(CH3)NC(CH3)CH3)(iPr-amd)* + H*, in the dose and purge of Ni(iPr-amd)2. Its barrier on the bare face is 0.00 eV. Made ten times faster both ways, it raises the growth a few cycles later from 0.024 to 0.043, the most of 39 tried that pile up no residue. Over the last 20 of 200 more cycles the mean growth is 0.041 with that haste, and 0.023 without."}}, "RPBE": {"outcomes": {"50 °C": "no growth of NiAl", "75 °C": "no growth of NiAl, with solid AlN favoured", "100 to 250 °C": "no growth of NiAl, with solid C favoured", "275 to 425 °C": "the cycles deposit an excess of the co-reactant's metal, with solid C favoured", "450 to 650 °C": "the cycles deposit an excess of the co-reactant's metal, with solid C favoured; the co-reactant by itself, from the clean face, goes on depositing its own metal"}, "°C": [100, 150, 200, 250, 300, 350, 400], "Ni in a cycle": [0, 0, 0, 0, 0, 0, 0], "Al in a cycle": [0, -0.017, 0, 0.047, 3.9, 13, 60], "Ni from the precursor alone, with no sink for its carbon": [0, 0, 0, 0, 0, 0, 0], "Ni from the precursor alone, if its residues can form solids, and its carbon graphite, with no barrier": [0, 0, 0, 0, 0, 0, 0], "atoms from Al(N(CH3)2)3 alone, in one dose after a long exposure of the clean face": [0, 0.03, 0.025, 0.12, 0.0062, 0.015, 0.019], "still_changing_in_the_last_cycle": "150 to 175 and 250 to 275 °C", "C left in broken ligands by its first dose": [0, 0, 0, 0, 0, 0, 0], "at_250_°C_where_the_cycles_give_no_growth": {"left_on_each_nm2": {"Al*": 10, "CH2*": 7.8, "AlH*": 6.2, "C*": 0.65}}}, "rev-vdW-DF2, if every adsorbate crowds every other": {"50 to 75 °C": "no growth of NiAl, with solid AlN favoured", "100 to 325 °C": "no growth of NiAl, with solid C favoured", "350 to 375 °C": "no growth of NiAl, with solid C favoured; the co-reactant by itself, from the clean face, goes on depositing its own metal", "400 °C": "no growth of NiAl, with solid C favoured", "425 °C": "no growth of NiAl, with solid C favoured; the co-reactant by itself, from the clean face, goes on depositing its own metal", "450 °C": "the cycles deposit an excess of the co-reactant's metal, with solid C favoured; the co-reactant by itself, from the clean face, goes on depositing its own metal", "475 to 650 °C": "the cycles deposit an excess of the co-reactant's metal, with solid AlN favoured; the co-reactant by itself, from the clean face, goes on depositing its own metal"}}, "one_simulated_cycle": {"about": "Cycle 100 of rev-vdW-DF2's simulation at 400 °C, on each nm². Only the largest amounts are given.", "doses": [{"dose": "Ni(iPr-amd)2", "gases_given_off_less_taken_up": {"H2(g)": 0.089, "CH3CH(CH3)NC(CH3)NC(CH3)CH3(g)": 0.041, "Ni(iPr-amd)2(g)": -0.023}, "left_after_its_purge": {"Al*": 10, "CH2C(CH2)N*": 3.0, "C*": 1.6, "N*": 0.29, "CHCHCH*": 0.17, "AlH*": 0.12}, "change_in_solids": {"Al(s)": 0.067, "NiAl3(s)": 0.02}}, {"dose": "Al(N(CH3)2)3", "gases_given_off_less_taken_up": {"CH3NCH2(g)": 150, "AlH(N(CH3)2)2(g)": 55, "H2(g)": 40, "[Al(N(CH3)2)3]2(g)": -37, "Al(N(CH3)2)3(g)": -19, "HN(CH3)2(g)": 14, "HCN(g)": 0.23}, "left_after_its_purge": {"Al*": 11, "CH2C(CH2)N*": 3.0, "Al(N(CH3)2)*": 2.8, "C*": 1.8, "N*": 0.29, "CHCHCH*": 0.17}, "change_in_solids": {"Al(s)": 34}}, {"dose": "H2", "gases_given_off_less_taken_up": {"HN(CH3)2(g)": 1.2, "CH3NCH2(g)": 1.1, "H2(g)": -0.6, "Al(N(CH3)2)3(g)": 0.26, "CH4(g)": 0.24, "AlH(N(CH3)2)2(g)": 0.026, "HCN(g)": 0.017}, "left_after_its_purge": {"Al*": 11, "CH2C(CH2)N*": 3.0, "C*": 1.6, "N*": 0.29, "AlH*": 0.2, "CHCHCH*": 0.17}, "change_in_solids": {"Al(s)": 2.4}}], "atoms_still_piling_up_in_each_cycle": {"H": 0.025, "N": 0.0086}}, "simulated_window_up_to_400_°C": {"rev-vdW-DF2": "none", "r²SCAN+rVV10": "none", "optB88-vdW": "none", "RPBE": "none", "agreement": "No functional has one.", "rev-vdW-DF2, if every adsorbate crowds every other": "none"}}